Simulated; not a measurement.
{"formula": "La3SbO7", "space_group": "Cmcm", "property": "spin–orbit splittings at the band edges", "method": {"name": "r²SCAN with spin–orbit coupling", "program": "dft", "known_error": "In our tests on 11 semiconductors with no atom heavier than tellurium, r²SCAN's split-off energies were typically 5% under the measured ones (in Carrier and Wei, arXiv:cond-mat/0403409), while its gaps are usually too narrow, and its spin splittings have had only one test against measurement (Sakano et al., arXiv:1205.3005)."}, "notes": ["The bands, and so the gap, were made self-consistent with spin–orbit coupling, with no atom moved.", "The crystal has an inversion, which with time reversal keeps every level twofold, so no band's spins are split.", "Coordinates of k are in the reciprocal axes of the conventional cell.", "The remaining notes are on the crystal's structure and ground state.", "The gap in r²SCAN is typically 20 to 30% too narrow, by our tests."], "caution": "The crystal's structure or ground state is in some doubt; see the notes after the results.", "values": {"r²SCAN_gap_without_the_coupling_eV": 3.65, "r²SCAN_gap_with_the_coupling_eV": 3.65, "valence_top_at": "zone-boundary point k = (1, 0, 0)", "conduction_bottom_at": "Γ", "valence_spin_splitting_meV": 0, "valence_spin_splitting_coefficient_α_eV_Å": 0, "conduction_spin_splitting_meV": 0, "conduction_spin_splitting_coefficient_α_eV_Å": 0}, "structure": {"cell": {"a": 11.181, "b": 7.618, "c": 7.765}, "sites": [["La", "4a", 0, 0, 0], ["La", "8g", 0.2275, 0.2968, 0.25], ["Sb", "4b", 0, 0.5, 0], ["O", "4c", 0, 0.4242, 0.25], ["O", "8g", 0.1305, 0.0236, 0.25], ["O", "16h", 0.1243, 0.3167, 0.5345]], "relaxed_in": "r²SCAN", "starting_structure": "a calculated one from the Materials Project"}, "ground_state": {"method": "r²SCAN", "program": "dft", "energy_above_hull_meV_per_atom": 0, "magnetic_order": "none"}, "notes_on_the_results": {"notes": ["Without the coupling, neither edge is a threefold level that lies clear of the other bands, so no split-off energy is given.", "The remaining notes are on the crystal's structure and ground state.", "Learned potentials relaxed some other structures of this formula and put them higher, and DFT didn't calculate them, so one may still be lower."]}, "run_times": {"this_property": ["r²SCAN+SOC single point with band energies (22 atoms, 36 k-points, with a search for the band edges): 3.9 min on 16 vCPUs (AMD EPYC)."]}}